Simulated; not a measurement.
{"formula": "Zr4CuAl", "space_group": "P4/mcc", "property": "magnetic moments under pressure", "method": {"name": "r²SCAN, from cells of slightly less and more volume with the shape and atoms relaxed, at 0 K", "program": "dft", "known_error": "In our tests of r²SCAN on three strongly magnetic metals, the net moment's fall with pressure was within 12% of the measured one in two of them, but three times too small in YFe₂, and in 29 crystals whose d ln m/d ln V was 1 or more, another meta-GGA found no magnetic order in half, and typically differed by a factor of two in the rest."}, "caution": "The crystal's structure or ground state is in some doubt; see the notes after the results.", "values": {"log_moment_slope_with_log_volume": null, "hydrostatic_bulk_modulus_GPa": 99.8}, "structure": {"cell": {"a": 6.813, "c": 5.18}, "sites": [["Zr", "8m", 0.1498, 0.3413, 0], ["Cu", "2a", 0, 0, 0.25], ["Al", "2c", 0.5, 0.5, 0.25]], "relaxed_in": "r²SCAN", "starting_structure": "a calculated one from the Alexandria database"}, "ground_state": {"method": "r²SCAN", "program": "dft", "energy_above_hull_meV_per_atom": 51, "magnetic_order": "ferromagnetic", "kind_of_order_is_decided_in_this_method": false}, "notes_on_the_results": {"notes": ["With 2% less and more volume (steps of 0.02 in ln V), and the shape and atoms relaxed, in the same magnetic order, the pressure changes by +2.05 and −1.94 GPa, which is a bulk modulus of 99.8 GPa. Each 1% of volume changes a by 0.13% and c by 0.74%.", "The moments are lost when squeezed, so no slope is given. From the squeezed cell to the stretched one, the integral of the spin density's size is 0.000, 0.093 and 0.134 μB per atom.", "The remaining notes are on the crystal's structure and ground state.", "Another structure of this formula, one from Alexandria in space group I422, lies 23 meV per atom below the crystal.", "The magnetic order is undecided, since the lowest states are too close to rank with confidence. DFT often gives a metal weak moments that the real one lacks, so this one's may not be real."]}, "run_times": {"this_property": ["r²SCAN relaxation in a fixed cell, 9 runs (12 atoms, 350 k-points, spin-polarised): from 26 s (1 step) to 82 s (3 steps) on 16 vCPUs (Intel Xeon), summing to 7.8 min."]}}